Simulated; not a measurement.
{"formula": "Y2Pt4Ga3Si", "space_group": "P-4m2", "property": "orbital make-up of the electronic states", "method": {"name": "r²SCAN, with Löwdin's projections of the states", "program": "our DFT code", "known_error": "In our tests on 61 crystals, our DFT code and VASP agreed within 0.05 eV on a centre and 1 point on a share nine times in ten, but another choice of orbitals often changes a share by 10 to 60% of itself, and typically moves a centre by 0.1 eV, or by 0.3 for an early metal's d and 0.7 for a metal's p."}, "notes": ["Our DFT code projects the states on free atoms' orbitals, made orthogonal by Löwdin's method, and our own script averages over energy, so counts and shares are approximate.", "A shell's centre is the mean energy of the middle 80% of its filled states, over all its element's atoms, and its marks are the means around their 10% and 90% points. Its count includes its share of the bonds, so a formally empty shell has one too.", "Energies are from the Fermi level, and states are counted down to −12 eV, or −17 for Y 4d, Ga 4s, Ga 4p and Si 3p. A shell may have gaps between its marks, so its centre is a mean and needn't be a level. Weight in a distant band can pull a mark far out, and the centre too.", "Densities of states are of both spins, and are converged to about 5%, except beside narrow peaks and in dips. Those at the Fermi level are averaged over about 0.1 eV, so beside a steep edge they take in its tail.", "The rest of the states lies in shells that aren't named, such as most elements' outer s, or in no orbital, as between the atoms. Most metals' empty p shells aren't projected on, so their neighbours' counts and shares take in part of that weight.", "The d shell of Y is wide enough to take in part of the neighbours' states, so its weight in the filled states and at the Fermi level can be too high.", "These states are calculated without spin–orbit coupling, which would split Pt 5d."], "values": {"filled_shells": {"Y 4d": {"electrons_per_atom": 2.0, "centre_eV": -2.8, "lower_mark_eV": -7.4, "upper_mark_eV": -0.3}, "Pt 5d": {"electrons_per_atom": 8.9, "centre_eV": -4.04, "lower_mark_eV": -5.9, "upper_mark_eV": -2.2}, "Ga 4s": {"electrons_per_atom": 1.2, "centre_eV": -7.31, "lower_mark_eV": -9.7, "upper_mark_eV": -1.9}, "Ga 4p": {"electrons_per_atom": 2.3, "centre_eV": -3.71, "lower_mark_eV": -7.3, "upper_mark_eV": -0.6}, "Si 3p": {"electrons_per_atom": 2.8, "centre_eV": -4.09, "lower_mark_eV": -7.7, "upper_mark_eV": -0.6}}, "states_at_the_fermi_level_per_eV_per_atom": 0.29, "mean_states_per_eV_per_atom_in_ranges_from_the_fermi_level": {"−1.5 to 0 eV": 0.43, "−0.3 to 0 eV": 0.33, "0 to 0.3 eV": 0.38, "0 to 1.5 eV": 0.4}, "shares_at_the_fermi_level_percent": {"Y 4d": 34, "Ga 4p": 28, "Pt 5d": 22, "Si 3p": 5, "Ga 4s": 3, "the rest": 8}, "states_at_the_fermi_level_per_eV_per_atom_of_its_element": {"Y 4d": 0.5, "Pt 5d": 0.16, "Ga 4s": 0.027, "Ga 4p": 0.28, "Si 3p": 0.16}}, "structure": {"cell": {"a": 4.144, "c": 10.465}, "sites": [["Y", "2g", 0, 0.5, 0.2584], ["Pt", "1a", 0, 0, 0], ["Pt", "1b", 0.5, 0.5, 0], ["Pt", "2g", 0, 0.5, 0.6286], ["Ga", "1c", 0.5, 0.5, 0.5], ["Ga", "2g", 0, 0.5, 0.8625], ["Si", "1d", 0, 0, 0.5]], "relaxed_in": "r²SCAN", "starting_structure": "a calculated one from the Alexandria database"}, "ground_state": {"method": "r²SCAN", "program": "our DFT code", "energy_above_hull_meV_per_atom": 33, "magnetic_order": "none"}, "notes_on_the_results": {"notes": ["Within 1.5 eV of the Fermi level the density of states, per eV and atom and averaged over about 0.1 eV, is highest (0.56) at −0.60 eV. Within 1.5 eV of the Fermi level it is lowest (0.29) at +1.20 eV."]}, "run_times": {"this_property": ["Our DFT code, r²SCAN single point with density of states (10 atoms, 324 k-points, 1,792-point k-mesh for the density of states): 28 s on 16 vCPUs (AMD EPYC)."]}}